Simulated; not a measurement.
{"formula": "InAlS3", "space_group": "Cmc2_1", "property": "effective masses", "method": {"name": "r²SCAN+rVV10 without spin–orbit coupling or phonons, as the bare bands' conductivity masses, averaged over each edge's carriers at 300 K", "program": "The DFT code and BoltzTraP2 26.3.1", "known_error": "In our tests against HSE06 with spin–orbit coupling, r²SCAN's mean masses were 8% off for the electrons of 12 semiconductors and 13% off for the holes of nine, which were mostly too light."}, "notes": ["The layers lie in the ac plane.", "A carrier's mass is the harmonic mean over directions.", "The distance to the next band is the least at one k-point, among the states within 0.1 eV of the edge.", "Coordinates of k are in the reciprocal axes of the conventional cell.", "The remaining notes are on the crystal's structure and ground state.", "The gap in r²SCAN+rVV10 is typically 20 to 30% too narrow, by our tests."], "caution": "The crystal's structure or ground state is in some doubt; see the notes after the results.", "values": {"electron_mass_mₑ": 0.62, "electron_masses_by_direction_mₑ": {"along a": 0.48, "along c": 0.58, "along b": 0.93}, "electron_mass_within_layers_mₑ": 0.53, "electron_density_of_states_mass_mₑ": 0.95, "effective_density_of_conduction_states_at_300_K_per_cm3": 2.3e+19, "conduction_bottom_at": "near k = (0, 1, 0.2)", "distance_to_the_next_conduction_band_eV": 0.6, "hole_mass_mₑ": 1.2, "hole_masses_by_direction_mₑ": {"along b": 0.73, "along a": 1.5, "along c": 2.3}, "hole_mass_within_layers_mₑ": 1.9, "hole_density_of_states_mass_mₑ": 2.2, "effective_density_of_valence_states_at_300_K_per_cm3": 8.2e+19, "valence_top_at": "near k = (0.05, 0, 0)", "distance_to_the_next_valence_band_eV": 0.04}, "structure": {"cell": {"a": 3.756, "b": 18.111, "c": 6.151}, "sites": [["In", "4a", 0, 0.1163, 0], ["Al", "4a", 0, 0.3294, 0.0484], ["S", "4a", 0, 0.1085, 0.3883], ["S", "4a", 0, 0.2328, 0.7684], ["S", "4a", 0, 0.4346, 0.2968]], "relaxed_in": "r²SCAN+rVV10", "starting_structure": "a calculated one from the Alexandria database"}, "ground_state": {"method": "r²SCAN+rVV10", "program": "dft", "energy_above_hull_meV_per_atom": 77, "magnetic_order": "none"}, "notes_on_the_results": {"notes": ["The remaining notes are on the crystal's structure and ground state.", "Another structure of this formula, one from the Materials Project in space group P6_1, lies 73 meV per atom below the crystal."]}, "run_times": {"this_property": ["r²SCAN+rVV10 single point with band energies, 3 runs (10 atoms, 48 k-points): from 8 s (bands at 2 k-points) to 17 s (bands at 62 k-points) on 4 vCPUs (AMD EPYC), summing to 39 s.", "r²SCAN+rVV10 single point with band energies, 4 runs (10 atoms, 48 k-points): from 9 s (bands at 265 k-points) to 14 s (bands at 320 k-points) on 16 vCPUs (AMD EPYC), summing to 51 s.", "BoltzTraP2, band interpolation and Boltzmann transport (10 atoms, 5 bands, 596 irreducible k-points): 25 s on 4 vCPUs (AMD EPYC).", "Together these used 18 vCPU-minutes."]}}